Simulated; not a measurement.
{"formula": "Sr8SbP4", "space_group": "C2/m", "property": "relaxed structure and formation energy", "method": {"name": "r²SCAN+rVV10", "program": "dft"}, "notes": ["A learned potential took the relaxation's first steps, and DFT finished it. No distortion of lower symmetry was looked for, except any that an order of spins or orbitals brings, so the crystal may be unstable against one.", "The values with spin–orbit coupling rest on a further run, with no atom moved and the spins started along c. All the others leave it out.", "The hull is built from a list of measured and predicted phases of these elements, in the same method. Most of those were relaxed by a learned potential and then loosely by DFT, which in a few left the potential's cell as it was.", "The states at the Fermi level are averaged over about 0.1 eV.", "A label such as Sr1 counts that element's sites, in the structure's order.", "Our list of phases has no other structure of this formula, so none was compared."], "caution": "Some of these results are doubtful; see the notes after them.", "values": {"formation_energy_eV_per_atom": -1.12, "energy_above_hull_meV_per_atom": 138, "cohesive_energy_eV_per_atom": 3.62, "band_gap_eV": 0.0, "states_at_fermi_level_per_eV_per_atom": 0.12, "unenhanced_sommerfeld_coefficient_mJ_per_K2_per_mol_of_atoms": 0.29, "density_g_per_cm3": 2.96, "volume_Å3_per_atom": 40.78, "magnetic_order": "ferromagnetic", "kind_of_order_is_decided_in_this_method": false, "net_moment_μB_per_formula_unit": 0.86, "formation_energy_with_spin_orbit_eV_per_atom": -1.121, "band_gap_with_spin_orbit_eV": 0.0, "states_at_fermi_level_with_spin_orbit_per_eV_per_atom": 0.12, "dimensions_of_bonding": 3, "is_polar": false, "nearest_neighbours_Å": {"Sr–P": 2.91, "Sr–Sb": 3.34}, "neighbours": {"Sr1": "3 P (2 at 3.04 and 1 at 3.07 Å) and 1 Sb at 3.35 Å [SrP₃Sb, with angles of 84, 96, 98 and 131°]", "Sr2": "3 P (1 at 2.91 and 2 at 2.98 Å) [SrP₃, with angles of 94 and 98°]", "Sr3": "3 P (1 at 2.96, 1 at 3.06 and 1 at 3.10 Å) and 1 Sb at 3.34 Å [SrP₃Sb, with angles of 83 to 137°]", "Sb": "6 Sr (4 at 3.34 and 2 at 3.35 Å) [octahedron, angles 75 to 105°]", "P1": "6 Sr (2 at 2.98, 2 at 3.04 and 2 at 3.06 Å) [PSr₆ octahedron, angles 82 to 103°]", "P2": "6 Sr at 2.91 to 3.10 Å [PSr₆ octahedron, angles 82 to 112°]"}, "shortest_distances_of_other_pairs_Å": {"Sr–Sr": 3.97}, "lowest_mixture_of_other_formulas": [{"formula": "Sr5SbP2", "space_group": "I4/mcm", "share_of_atoms": 0.615, "formation_energy_eV_per_atom": -1.251, "structure_is_by_analogy": true}, {"formula": "Sr3P2", "space_group": "I-42d", "share_of_atoms": 0.385, "formation_energy_eV_per_atom": -1.271, "structure_is_from": "the Materials Project"}], "energy_above_that_mixture_meV_per_atom": 138}, "structure": {"cell": {"a": 15.273, "b": 8.958, "c": 10.704, "beta": 133.61}, "sites": [["Sr", "4i", 0.0061, 0, 0.6928], ["Sr", "4i", 0.473, 0, 0.6612], ["Sr", "8j", 0.2324, 0.2262, 0.1661], ["Sb", "2a", 0, 0, 0], ["P", "4h", 0, 0.2561, 0.5], ["P", "4i", 0.281, 0, 0.001]], "relaxed_in": "r²SCAN+rVV10", "before_relaxation": {"source": "a calculated one from the Alexandria database", "space_group": "C2/m", "cell": {"a": 15.459, "b": 8.999, "c": 10.818, "beta": 133.99}, "sites": [["Sr", "4i", 0.0063, 0, 0.6928], ["Sr", "4i", 0.4747, 0, 0.6605], ["Sr", "8j", 0.2322, 0.2268, 0.1649], ["Sb", "2a", 0, 0, 0], ["P", "4h", 0, 0.2553, 0.5], ["P", "4i", 0.2798, 0, 0.0014]]}}, "notes_on_the_results": {"notes": ["Through its 3 P, each Sr shares edges with 3 Sr, and corners with 9 Sr (Sr–P–Sr 82 to 174°). That count leaves out Sb.", "The formation energy is relative to fcc Sr (ferromagnetic in r²SCAN+rVV10, unlike the real metal; the moments lower that metal by about 8 meV per Sr atom), rhombohedral Sb and black P (measured enthalpies usually start from red P or else from white P, which lies higher).", "The magnetic order is undecided, since no order with opposed spins was tried. DFT often gives a metal weak moments that the real one lacks, so this one's may not be real.", "It has no gap, as the valence and conduction bands overlap, by at least 0.51 eV.", "With spin–orbit coupling it has no gap, as the valence and conduction bands, of both spins together, overlap by at least 0.48 eV. Without it there is none, as they overlap by at least 0.51 eV. The two overlaps come from different k-points, so a change in them needn't all be the coupling's."], "on_the_method": {"known_error": "On compounds with a large volume per atom in our tests, it missed measured formation enthalpies by 0.06 eV per atom and volumes by 1.7% on average. Its competing phases and elements may have used any of our builds. Put on one zero, their energies agreed within 0.13 meV per atom in nine of ten, but about one magnetic run in fifty ended in another state."}}, "run_times": {"relaxation_and_ground_state": ["The learned potential PET-MAD, first guess at the structure, which DFT may not use (13 atoms): 13 s on 4 vCPUs (Intel Xeon).", "r²SCAN+rVV10 single point (13 atoms, 24 k-points, spin-polarised): 17 s on 4 vCPUs (AMD EPYC).", "r²SCAN+rVV10 single point, 3 runs (13 atoms, 4×4×4 k-mesh, light settings): from 9 s (spin-polarised) to 26 s on 16 vCPUs, summing to 52 s.", "r²SCAN+rVV10 relaxation, 3 runs (13 atoms): from 22 s (192 k-points, 5 steps) to 73 s (192 k-points, spin-polarised, 2 steps) on 16 vCPUs, summing to 2.2 min.", "r²SCAN+rVV10 single point with band energies, 3 runs (13 atoms, 192 k-points, spin-polarised): from 27 s (bands at 9 k-points) to 51 s (bands at 106 k-points) on 16 vCPUs (AMD EPYC), summing to 1.9 min.", "r²SCAN+rVV10 single point with density of states (13 atoms, 45 k-points, 360-point k-mesh for the density of states, spin-polarised): 31 s on 16 vCPUs (AMD EPYC).", "r²SCAN+rVV10+SOC single point with density of states (13 atoms, 45 k-points, 360-point k-mesh for the density of states): 96 s on 16 vCPUs (AMD EPYC).", "r²SCAN+rVV10+SOC single point with band energies (13 atoms, 45 k-points, bands at 18 k-points): 61 s on 16 vCPUs (Intel Xeon).", "Together these used 2.2 vCPU-hours."]}}